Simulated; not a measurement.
{"formula": "FrZnBi", "space_group": "P-6m2", "property": "orbital make-up of the electronic states", "method": {"name": "r²SCAN+rVV10, with Löwdin's projections of the states", "program": "our DFT code", "known_error": "In our tests on 61 crystals, our DFT code and VASP agreed within 0.05 eV on a centre and 1 point on a share nine times in ten, but another choice of orbitals often changes a share by 10 to 60% of itself, and typically moves a centre by 0.1 eV, or by 0.3 for an early metal's d and 0.7 for a metal's p."}, "notes": ["Our DFT code projects the states on free atoms' orbitals, made orthogonal by Löwdin's method, and our own script averages over energy, so counts and shares are approximate.", "A shell's centre is the mean energy of the middle 80% of its filled states, over all its element's atoms, and its marks are the means around their 10% and 90% points. Its count includes its share of the bonds, so a formally empty shell has one too.", "In our tests against measurement (in arXiv:1505.05245 and arXiv:2007.11150), r²SCAN put the d states of Zn and Cd 1.6 to 3.2 eV too high.", "Energies are from the Fermi level, and states are counted down to −17 eV. A shell may have gaps between its marks, so its centre is a mean and needn't be a level. Weight in a distant band can pull a mark far out, and the centre too.", "Densities of states are of both spins, and are converged to about 5%, except beside narrow peaks and in dips. Those at the Fermi level are averaged over about 0.1 eV, so beside a steep edge they take in its tail.", "The empty d shell of Fr isn't projected on, though those of Ca, Sr and Ba are. So the other atoms' figures take in part of that weight, and can read up to about a fifth higher than they would beside one of those three.", "The rest of the states lies in shells that aren't named, such as most elements' outer s, or in no orbital, as between the atoms. Most metals' empty p shells aren't projected on, so their neighbours' counts and shares take in part of that weight.", "These states are calculated without spin–orbit coupling, which would split Bi 6p.", "The remaining notes are on the crystal's structure and ground state.", "Nearly all the compounds of Fr from which the hull is built are copies of like elements' compounds, so a missing competing phase is likelier than usual.", "The ground state's two gaps alone don't show whether spin–orbit coupling has inverted the bands."], "caution": "The crystal's structure or ground state is in some doubt; see the notes after the results.", "values": {"filled_shells": {"Zn 3d": {"electrons_per_atom": 10.0, "centre_eV": -7.25, "lower_mark_eV": -7.3, "upper_mark_eV": -7.1}, "Bi 6s": {"electrons_per_atom": 1.9, "centre_eV": -10.58, "lower_mark_eV": -11.1, "upper_mark_eV": -7.0}, "Bi 6p": {"electrons_per_atom": 4.5, "centre_eV": -1.73, "lower_mark_eV": -4.7, "upper_mark_eV": -0.6}}, "states_at_the_fermi_level_per_eV_per_atom": 0.021, "mean_states_per_eV_per_atom_in_ranges_from_the_fermi_level": {"−1.5 to 0 eV": 0.64, "−0.3 to 0 eV": 0.13, "0 to 0.3 eV": 0.006, "0 to 1.5 eV": 0.15}, "shares_at_the_fermi_level_percent": {"Bi 6p": 83, "Zn 3d": 2, "Bi 6s": 1, "the rest": 13}, "states_at_the_fermi_level_per_eV_per_atom_of_its_element": {"Zn 3d": 0.002, "Bi 6s": 0.001, "Bi 6p": 0.052}}, "structure": {"cell": {"a": 4.688, "c": 6.176}, "sites": [["Fr", "1a", 0, 0, 0], ["Zn", "1d", "1/3", "2/3", 0.5], ["Bi", "1f", "2/3", "1/3", 0.5]], "relaxed_in": "r²SCAN+rVV10", "starting_structure": "a guess, made by putting other elements into another crystal's structure, with its cell estimated from like compounds, by learned potentials and a fit to DFT's volumes"}, "ground_state": {"method": "r²SCAN+rVV10", "program": "our DFT code", "energy_above_hull_meV_per_atom": 0, "magnetic_order": "none"}, "notes_on_the_results": {"notes": ["Within 1.5 eV of the Fermi level the density of states, per eV and atom and averaged over about 0.1 eV, is highest (1.38) at −0.95 eV. It stays above half of that from −1.13 to −0.63 eV. Within 1.5 eV of the Fermi level it is lowest (0.006) at +0.15 eV.", "The remaining notes are on the crystal's structure and ground state.", "The ground state's bands, in r²SCAN+rVV10, touch or overlap only slightly, and that functional can close a real gap."]}, "run_times": {"this_property": ["Our DFT code, r²SCAN+rVV10 single point with density of states (3 atoms, 486 k-points, 2,816-point k-mesh for the density of states): 45 s on 4 vCPUs (Intel Xeon)."]}}